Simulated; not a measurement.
{"formula": "Bi2O2(TeO3)", "space_group": "Aem2", "property": "Bader charges", "method": {"name": "r²SCAN+rVV10, with Bader's analysis of the density", "program": "our DFT code", "known_error": "In our tests on over 100 crystals, our DFT code's and VASP's mean charges of an element differed by 0.01 e in the median, and by about 0.3 e at most, in perchlorates, where our DFT code's match a calculation with all the electrons."}, "notes": ["A Bader charge is not an oxidation state: in a salt it's usually smaller, and in an alloy it also counts how the atoms share the space.", "Our own script averages the atoms' charges, and gives any maximum of the density on a bond between two like atoms of a non-metal or metalloid to those atoms.", "The values leave out spin–orbit coupling.", "The remaining notes are on the crystal's structure and ground state.", "Without spin–orbit coupling, a wide gap in r²SCAN+rVV10 of an oxide of Bi is typically within about 10% of the measured edge of absorption."], "values": {"mean_charges_e": {"Bi": 1.99, "Te": 2.26, "O": -1.25}, "mean_basin_volumes_Å3": {"Bi": 18.6, "Te": 19.8, "O": 14.7}}, "structure": {"cell": {"a": 11.541, "b": 16.442, "c": 5.497}, "sites": [["Bi", "4c", 0.1208, 0.25, 0], ["Bi", "4c", 0.3763, 0.25, 0.4821], ["Bi", "8d", 0.1088, 0.085, 0.4682], ["Te", "8d", 0.3685, 0.0797, 0.9602], ["O", "4a", 0, 0, 0.2671], ["O", "4c", 0.2095, 0.25, 0.3492], ["O", "8d", 0.0186, 0.1606, 0.1884], ["O", "8d", 0.2349, 0.0454, 0.1214], ["O", "8d", 0.2965, 0.1593, 0.7682], ["O", "8d", 0.4336, 0.1449, 0.2061]], "relaxed_in": "r²SCAN+rVV10", "starting_structure": "a measured one from the Crystallography Open Database"}, "ground_state": {"method": "r²SCAN+rVV10", "program": "our DFT code", "energy_above_hull_meV_per_atom": 0, "magnetic_order": "none"}, "run_times": {"this_property": ["Our DFT code, r²SCAN+rVV10 single point with Bader charges (32 atoms, 96 k-points): 65 s on 16 vCPUs (Intel Xeon)."]}}